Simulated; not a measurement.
{"formula": "NiCr2O4", "space_group": "Ima2", "property": "Raman spectrum", "method": {"name": "harmonic modes at Γ, from force constants by displacements in r²SCAN+U", "program": "The DFT code, with our own scripts for the modes and their symmetries", "known_error": "In our tests on 11 magnets with a gap, ten of them with a U, half of 62 measured Raman lines were met within 1.2%, and nine in ten within 3.8%."}, "notes": ["Only a few kinds of bond are examined in naming a mode's motion, so it may also stretch others.", "Scattering by magnons is left out.", "The remaining notes are on the crystal's structure and ground state.", "In our tests on oxides, the gap in r²SCAN with a U missed measured ones by 0.5 eV on average, and was about as often too wide as too narrow.", "r²SCAN+U can choose the wrong magnetic order, or give one to a crystal that really has none.", "With a U, an order of the d orbitals can distort a crystal far more than it really does."], "caution": "The crystal's structure or ground state is in some doubt; see the notes after the results.", "values": {"lines_allowed_by_symmetry": 39, "strongest_line_cm-1": null, "strongest_line_percent_of_area": null, "strongest_line_efficiency_1e-9_per_cm_per_sr": null, "total_efficiency_1e-9_per_cm_per_sr": null, "lines": [{"frequency_cm-1": 185, "symmetry": "A1", "kinetic_energy_and_motion": "Ni 94%"}, {"frequency_cm-1": 192, "symmetry": "B2", "kinetic_energy_and_motion": "Ni 58%, Cr 29%"}, {"frequency_cm-1": 195, "symmetry": "A1", "kinetic_energy_and_motion": "Ni 49%, Cr 36%, O 16%"}, {"frequency_cm-1": 200, "symmetry": "B2", "kinetic_energy_and_motion": "Ni 92%"}, {"frequency_cm-1": 200, "symmetry": "A2", "kinetic_energy_and_motion": "Cr 50%, Ni 35%, O 15%"}, {"frequency_cm-1": 201, "symmetry": "B1", "kinetic_energy_and_motion": "Cr 45%, Ni 34%, O 21%"}, {"frequency_cm-1": 205, "symmetry": "A2", "kinetic_energy_and_motion": "Ni 57%, Cr 30%"}, {"frequency_cm-1": 207, "symmetry": "A1", "kinetic_energy_and_motion": "Cr 73%, O 20%"}, {"frequency_cm-1": 214, "symmetry": "B1", "kinetic_energy_and_motion": "Cr 66%, O 20%"}, {"frequency_cm-1": 309, "symmetry": "B2", "kinetic_energy_and_motion": "Cr 97%"}, {"frequency_cm-1": 311, "symmetry": "A2", "kinetic_energy_and_motion": "Cr 97%"}, {"frequency_cm-1": 368, "symmetry": "B1", "kinetic_energy_and_motion": "Cr 47%, O 30%, Ni 24%"}, {"frequency_cm-1": 369, "symmetry": "A1", "kinetic_energy_and_motion": "Cr 72%, Ni 16%"}, {"frequency_cm-1": 369, "symmetry": "B2", "kinetic_energy_and_motion": "Cr 73%, Ni 15%"}, {"frequency_cm-1": 425, "symmetry": "A2", "kinetic_energy_and_motion": "O 99%; stretches Cr–O"}, {"frequency_cm-1": 427, "symmetry": "B2", "kinetic_energy_and_motion": "O 100%; stretches Cr–O"}, {"frequency_cm-1": 429, "symmetry": "B1", "kinetic_energy_and_motion": "O 79%, Cr 20%; stretches Cr–O"}, {"frequency_cm-1": 435, "symmetry": "B1", "kinetic_energy_and_motion": "O 82%, Cr 18%; stretches Cr–O"}, {"frequency_cm-1": 449, "symmetry": "A2", "kinetic_energy_and_motion": "O 86%; stretches Cr–O"}, {"frequency_cm-1": 449, "symmetry": "B1", "kinetic_energy_and_motion": "O 97%; stretches Cr–O"}, {"frequency_cm-1": 451, "symmetry": "A1", "kinetic_energy_and_motion": "O 93%; stretches Cr–O"}, {"frequency_cm-1": 455, "symmetry": "A1", "kinetic_energy_and_motion": "O 86%; stretches Cr–O"}, {"frequency_cm-1": 461, "symmetry": "B2", "kinetic_energy_and_motion": "Cr 88%"}, {"frequency_cm-1": 469, "symmetry": "B1", "kinetic_energy_and_motion": "O 73%, Cr 26%; stretches Cr–O"}, {"frequency_cm-1": 482, "symmetry": "A2", "kinetic_energy_and_motion": "O 92%; stretches Cr–O"}, {"frequency_cm-1": 489, "symmetry": "B2", "kinetic_energy_and_motion": "O 68%, Cr 32%; stretches Cr–O"}, {"frequency_cm-1": 489, "symmetry": "A1", "kinetic_energy_and_motion": "O 73%, Cr 26%; stretches Cr–O"}, {"frequency_cm-1": 490, "symmetry": "B2", "kinetic_energy_and_motion": "O 90%; stretches Cr–O"}, {"frequency_cm-1": 509, "symmetry": "A1", "kinetic_energy_and_motion": "O 90%; stretches Cr–O"}, {"frequency_cm-1": 520, "symmetry": "B2", "kinetic_energy_and_motion": "O 94%"}, {"frequency_cm-1": 524, "symmetry": "A2", "kinetic_energy_and_motion": "O 94%"}, {"frequency_cm-1": 548, "symmetry": "A2", "kinetic_energy_and_motion": "O 98%; stretches Cr–O"}, {"frequency_cm-1": 590, "symmetry": "B1", "kinetic_energy_and_motion": "O 70%, Cr 29%; stretches Cr–O"}, {"frequency_cm-1": 603, "symmetry": "A1", "kinetic_energy_and_motion": "O 86%; stretches Cr–O and Ni–O"}, {"frequency_cm-1": 603, "symmetry": "B2", "kinetic_energy_and_motion": "O 98%"}, {"frequency_cm-1": 610, "symmetry": "B2", "kinetic_energy_and_motion": "O 80%, Cr 19%; stretches Cr–O and Ni–O"}, {"frequency_cm-1": 611, "symmetry": "A1", "kinetic_energy_and_motion": "O 92%; stretches Cr–O and Ni–O"}, {"frequency_cm-1": 651, "symmetry": "B2", "kinetic_energy_and_motion": "O 94%; stretches Cr–O and Ni–O"}, {"frequency_cm-1": 685, "symmetry": "A1", "kinetic_energy_and_motion": "O 100%; stretches Ni–O and Cr–O"}], "optical_modes_by_where_symmetry_allows_them": {"Raman": "8A2", "Raman and infrared": "11A1 + 8B1 + 12B2"}}, "structure": {"cell": {"a": 6.063, "b": 8.172, "c": 5.83}, "sites": [["Ni", "4b", 0.25, 0.1336, 0], ["Cr", "4a", 0, 0, 0.4994], ["Cr", "4b", 0.25, 0.7484, 0.2444], ["O", "4b", 0.25, 0.5045, 0.224], ["O", "4b", 0.25, 0.5085, 0.7734], ["O", "8c", 0.0291, 0.7428, 0.9958]], "relaxed_in": "r²SCAN+U (U = 2.4 eV on Ni and 1 eV on Cr)", "starting_structure": "a measured one from the Crystallography Open Database"}, "ground_state": {"method": "r²SCAN+U", "program": "dft", "energy_above_hull_meV_per_atom": 22, "magnetic_order": "antiferromagnetic", "kind_of_order_is_decided_in_this_method": false}, "notes_on_the_results": {"notes": ["The lines' areas aren't calculated. The DFT code gives a magnet's only in a GGA, and in PBEsol without a U this one has no gap, or almost none.", "A separate calculation of its harmonic spectrum, by frozen waves, found no imaginary mode at its own wavevectors.", "The remaining notes are on the crystal's structure and ground state.", "The crystal's structure is within 0.1 Å of space group Imma.", "The crystal's relaxation began in space group Fd-3m with 14 atoms in the primitive cell, and didn't keep that symmetry.", "The magnetic order is undecided, since the lowest states are too close to rank with confidence.", "In rougher runs, whose k-points may differ, another magnetic order lies only 0.7 meV per Ni or Cr atom above the one that is given, and has a gap in r²SCAN+U that is about 0.5 eV narrower."]}, "run_times": {"this_property": ["r²SCAN+U finite-difference Γ-point phonons with their ground state (28 atoms, 72 k-points, spin-polarised): 6.7 min on one H100 GPU.", "PBEsol single point (28 atoms, 36 k-points, spin-polarised): 24 s on 4 vCPUs (Intel Xeon).", "Together these used 96 vCPU-seconds and 6.7 min of an H100."]}}